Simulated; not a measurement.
{"material": "amorphous B₅₈Si₄₂ oxynitride with 7% N", "nominal_atomic_percent": {"B": 21.87, "N": 4.36, "O": 57.93, "Si": 15.84}, "how_its_cells_were_made": "The learned potential PET-MAD-S 1.6 cooled 6 melts of about 101 atoms (starting temperature 4000 to 4500 K) at 110 to 120 K/ps, with its pressure corrected to DFT's, to 45% of their starting temperature, and then to 300 K in a few ps. VASP, in r²SCAN+rVV10 without spin, then relaxed each glass's atoms and volume at 0 K. Springs kept the hot anions from pairing. So fast a quench leaves more disorder than a real glass has, and the composition may really crystallise or unmix.", "cell": "Number 3 of 6. One cell's values scatter about the glass's.", "atoms_in_the_cell": {"B": 22, "N": 4, "O": 59, "Si": 16}, "structure": {"method": "A learned potential's quench, last relaxed in r²SCAN+rVV10 by our DFT code.", "cubic_cell_side_angstrom": 11.0, "positions_angstrom": {"B": [[1.37, 0.39, 5.87], [10.18, 8.81, 2.43], [5.34, 7.56, 9.96], [4.52, 10.57, 6.09], [3.08, 7.21, 9.17], [9.81, 4.68, 2.35], [2.33, 5.12, 9.93], [9.78, 8.17, 6.27], [5.75, 2.81, 0.75], [8.93, 6.79, 3.0], [7.47, 1.48, 5.88], [5.59, 6.39, 6.37], [3.49, 10.28, 2.39], [2.5, 5.5, 1.38], [1.17, 8.89, 5.64], [0.85, 0.54, 10.58], [9.52, 4.89, 9.16], [0.27, 2.7, 2.91], [10.33, 7.18, 8.48], [0.52, 9.01, 9.93], [1.91, 1.15, 1.9], [10.43, 2.67, 10.14]], "N": [[0.51, 10.45, 9.76], [2.9, 0.57, 2.73], [6.55, 6.96, 9.36], [0.59, 0.54, 6.99]], "O": [[6.0, 6.97, 5.23], [6.54, 2.18, 6.58], [2.01, 7.85, 5.97], [8.21, 2.06, 4.89], [6.42, 5.56, 7.05], [7.83, 6.18, 3.52], [7.04, 2.65, 0.32], [9.91, 6.04, 2.44], [2.82, 9.3, 1.72], [1.5, 0.55, 0.73], [10.6, 1.76, 3.64], [2.11, 6.25, 9.15], [10.87, 3.99, 2.83], [6.7, 9.53, 4.37], [9.08, 10.69, 4.15], [8.37, 1.52, 2.32], [0.43, 1.71, 9.78], [3.3, 4.64, 2.07], [0.47, 8.45, 2.59], [10.3, 3.77, 9.39], [5.65, 4.49, 9.34], [7.6, 0.14, 6.19], [5.53, 3.09, 2.05], [8.32, 8.41, 0.0], [7.15, 9.87, 1.84], [1.66, 10.12, 5.32], [2.29, 6.77, 1.82], [2.0, 1.45, 5.21], [9.85, 9.84, 1.58], [9.71, 2.33, 0.23], [4.33, 6.7, 6.83], [3.01, 4.09, 9.37], [7.73, 9.53, 8.72], [5.36, 5.12, 3.59], [4.4, 0.45, 5.04], [4.54, 2.34, 8.27], [4.11, 7.0, 10.07], [10.16, 6.09, 9.28], [1.9, 5.06, 0.22], [9.12, 8.14, 3.03], [3.85, 2.88, 4.0], [10.82, 8.68, 5.59], [8.27, 0.02, 10.8], [10.89, 8.35, 8.91], [1.38, 2.38, 2.22], [4.78, 10.09, 2.72], [9.84, 7.16, 7.21], [1.08, 8.35, 10.99], [8.21, 4.77, 8.85], [3.08, 8.29, 8.33], [9.33, 0.68, 8.5], [4.69, 2.69, 10.9], [8.55, 8.68, 5.98], [5.0, 0.0, 7.28], [8.71, 4.11, 1.78], [6.75, 1.02, 8.93], [4.21, 9.24, 6.0], [5.71, 8.81, 10.39], [5.85, 7.65, 2.71]], "Si": [[1.66, 8.23, 1.5], [6.25, 6.45, 3.74], [5.71, 1.37, 7.74], [4.46, 3.41, 9.46], [8.41, 2.64, 1.17], [8.03, 9.96, 5.15], [6.11, 9.25, 2.89], [8.01, 0.08, 9.19], [6.74, 5.43, 8.63], [10.94, 0.43, 8.42], [7.23, 8.44, 9.81], [3.3, 1.35, 4.25], [8.4, 9.81, 0.86], [3.42, 8.05, 6.74], [4.46, 3.94, 2.94], [9.08, 1.26, 3.76]]}}, "density": {"method": "The volume that VASP's r²SCAN+rVV10 gave after the learned potential's quench.", "known_error": "It was 4% from the measured density (root mean square) in 45 oxide glasses and dense films.", "g_per_cm3": 2.1}, "thermal_conductivity": {"method": "Calculated by the harmonic theory of Allen and Feldman, in r²SCAN+rVV10 without spin, by our plane-wave PAW DFT code. That relaxed the cell's atoms again at its volume, to 0.003 eV/Å, and found its force constants by perturbation theory, at 500 eV and Γ. They were interpolated to 4×4×4 wavevectors, with the long-ranged forces of the Born charges. A mode's diffusivity sums its couplings to the others by the heat flux, and we gave that sum's delta function a Gaussian's standard deviation of 1.8 meV, which is four spacings of the lower half of the modes. The modes have Bose–Einstein statistics, and the structure is frozen at every temperature. Anharmonicity, the long free paths of sound waves, any electrons' heat and a film's interfaces are left out.", "known_error": "It usually reads low, and it failed its check on films. For about 55 bulk oxide glasses at room temperature, it gave a median 0.8 of the measured value, and 0.65 to 1.1 for eight in ten. About a quarter of those were measured as diffusivities, which we multiplied by our own heat capacities. For 19 oxide and nitride films the median was 0.8 too, but that range was 0.5 to 1.6, and it predicted the changes between one laboratory's films no better than assuming none. In–Zn and In–Ga–Zn oxides read 0.45 to 0.75, and no oxide of Hf or Zr could be checked. Other temperatures are nearly unchecked, and the cold values can be much lower still, as Si₃N₄'s was at 100 K.", "cautions": ["Some of these results are doubtful; see the notes after them."], "at_300_k_w_per_m_k": 0.718, "along_x_y_and_z_at_300_k_w_per_m_k": [0.684, 0.803, 0.667], "by_temperature_w_per_m_k": {"100 K": 0.347, "150 K": 0.476, "200 K": 0.576, "250 K": 0.655, "300 K": 0.718, "400 K": 0.814, "500 K": 0.883, "600 K": 0.932}, "notes_on_the_results": {"cautions": ["In this cell, some interpolated modes away from Γ are imaginary, and are left out."]}}, "dielectric_response": {"method": "Perturbation theory in r²SCAN+rVV10 by our DFT code, on a shifted 2×2×2 mesh, with the ions' part from the harmonic modes at Γ. One soft mode can dominate that part in a cell.", "known_error": "These weren't themselves checked against measurements. In 356 oxide cells both constants were a median 2% above those of a method in VASP, whose static constant erred by about 25% against measured oxides. That one was 1.6 to 1.8 times too high for five of nine films with much La or Zr, and only 0.4 to 0.6 of the four highest measured constants, those of Nb₂O₅, SrTa₂O₆, LaLuO₃ and a bismuth borate.", "electronic_dielectric_constant": 2.26, "static_dielectric_constant": 3.86, "mean_born_charges_e": {"B": 2.24, "N": -1.85, "O": -1.59, "Si": 3.26}}, "run_times": ["r²SCAN+rVV10 relaxation, perturbation theory with a field and Allen–Feldman sums in our DFT code (101 atoms): 480 s on 16 vCPUs (AMD EPYC)."]}